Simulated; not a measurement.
{"formula": "Cu5Au6Ga", "space_group": "P2/m", "property": "electric field gradients and quadrupole couplings", "method": {"name": "r²SCAN", "program": "dft", "known_error": "These runs use's own PAW data, which differ from the ground state's."}, "notes": ["The gradients are for atoms at rest. Vzz is the tensor's principal value of largest size. A coupling is the size of eQVzz/h, for the isotope's tabulated quadrupole moment Q (Stone, IAEA, INDC(NDS)-0833, 2021). A site's number counts its element's sites in the structure's order.", "Spin–orbit coupling is left out, which can move the gradients at and beside Au. In our tests it moved some heavy elements' by next to nothing, and Bi's in Bi₂Se₃ by over half."], "caution": "Some of these results are doubtful; see the notes after them.", "values": {"sites": {"Cu1": {"Vzz_1e21_V_per_m2": 1.43, "asymmetry": 0.52, "isotope": "63Cu", "quadrupole_coupling_size_MHz": 7.61, "highest_NQR_line_MHz": 3.97}, "Cu2": {"Vzz_1e21_V_per_m2": 0.44, "asymmetry": 0.96, "isotope": "63Cu", "quadrupole_coupling_size_MHz": 2.32, "highest_NQR_line_MHz": 1.32}, "Cu3": {"Vzz_1e21_V_per_m2": null}, "Au1": {"Vzz_1e21_V_per_m2": 6.69, "asymmetry": 0.65, "Vzz_axis": "at 46° to its shortest bond (to Cu)", "isotope": "197Au", "quadrupole_coupling_size_MHz": 88.5, "highest_NQR_line_MHz": 47.3}, "Au2": {"Vzz_1e21_V_per_m2": -5.56, "asymmetry": 0.3, "Vzz_axis": "at 60° to its shortest bond (to Cu)", "isotope": "197Au", "quadrupole_coupling_size_MHz": 73.6, "highest_NQR_line_MHz": 37.3}, "Ga": {"Vzz_1e21_V_per_m2": 0.8, "asymmetry": 0.64, "isotope": "69Ga", "quadrupole_coupling_size_MHz": 3.33, "highest_NQR_line_MHz": 1.77}}}, "structure": {"cell": {"a": 4.563, "b": 5.776, "c": 7.055, "beta": 107.11}, "sites": [["Cu", "1a", 0, 0, 0], ["Cu", "2m", 0.2659, 0, 0.6628], ["Cu", "2n", 0.2654, 0.5, 0.659], ["Au", "2j", 0.5, 0.2481, 0], ["Au", "4o", 0.2242, 0.2487, 0.3324], ["Ga", "1b", 0, 0.5, 0]], "relaxed_in": "r²SCAN", "starting_structure": "a calculated one from the Alexandria database"}, "ground_state": {"method": "r²SCAN", "program": "dft", "energy_above_hull_meV_per_atom": 13, "magnetic_order": "none"}, "notes_on_the_results": {"notes": ["In 10²¹ V/m², Vzz comes out as +0.24 (asymmetry 0.17) at Cu3. That isn't given as a value, since it changes much with the k-points.", "By Löwdin's projections in the DFT code, Au1's d orbitals hold 9.72 electrons, and dxy + dx²−y² − (dxz + dyz)/2 − dz² is +0.01, with z along the axis of Vzz; Au2's d orbitals hold 9.74 electrons, and dxy + dx²−y² − (dxz + dyz)/2 − dz² is −0.01, with z along the axis of Vzz. These counts move charge from anions to cations, so they compare only between sites with like neighbours, and to about 0.03 electron. A positive imbalance makes Vzz more positive, but uneven p orbitals, which aren't counted, often outweigh it.", "The gradient at Au1 and Au2 is less sure than the known error says. Those of linear gold(I) were 11 to 38% too small, and those of square-planar gold(III) up to 1.9 mm/s off, most of all where the measured one is near zero.", "At Cu1, Cu2 and Ga, a coarser mesh of k-points may change the gradient by up to a quarter, or by 0.04 × 10²¹ V/m² where it is small.", "Where the asymmetry is near 1, Vzz's sign and axis say little."]}, "run_times": {"this_property": ["r²SCAN single point with electric field gradients (12 atoms, 1,050 k-points): 35 s on 16 vCPUs (Intel Xeon).", "r²SCAN single point with electric field gradients on a coarser k-mesh as a check (12 atoms, 528 k-points): 2.2 min on 4 vCPUs (Intel Xeon).", "r²SCAN single point (12 atoms, 480 k-points): 38 s on 16 vCPUs (Intel Xeon).", "Together these used 28 vCPU-minutes."]}}